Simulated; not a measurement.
{"formula": "Rb2KGdCl6", "space_group": "Fm-3m", "property": "electric field gradients and quadrupole couplings", "method": {"name": "r²SCAN+rVV10", "program": "dft", "known_error": "In our tests on 74 crystals, none a known magnet or with a U, 83 quadrupole couplings lay typically 10% from the measured ones, but small ones can be far off, and in four salts with nearly degenerate d orbitals Fe's Mössbauer splittings were mostly 1.6 to 3 times too large."}, "notes": ["The gradients are for atoms at rest. Vzz is the tensor's principal value of largest size. A coupling is the size of eQVzz/h, for the isotope's tabulated quadrupole moment Q (Stone, IAEA, INDC(NDS)-0833, 2021).", "Spin–orbit coupling is left out, which can move the gradients at and beside Gd. In our tests it moved some heavy elements' by next to nothing, and Bi's in Bi₂Se₃ by over half.", "The gradients are those of the magnetic state, whose order, uneven filling of the orbitals or slight distortion can give a site a gradient or an asymmetry that the structure's symmetry forbids. Where it makes a site's atoms differ, the largest is given. An NQR line leaves out the hyperfine field of that order, which would split it.", "The remaining notes are on the crystal's structure and ground state.", "The gap of a halide in r²SCAN+rVV10 is typically 25 to 35% too narrow, by our tests.", "r²SCAN+rVV10 can choose the wrong magnetic order, or give one to a crystal that really has none."], "caution": "The crystal's structure or ground state is in some doubt; see the notes after the results.", "structure": {"cell": {"a": 11.081}, "sites": [["Rb", "8c", 0.25, 0.25, 0.25], ["K", "4a", 0, 0, 0], ["Gd", "4b", 0.5, 0.5, 0.5], ["Cl", "24e", 0.2619, 0, 0]], "relaxed_in": "r²SCAN+rVV10", "starting_structure": "a calculated one from the Materials Project"}, "values": {"sites": {"Rb": {"Vzz_1e21_V_per_m2": 0.0}, "K": {"Vzz_1e21_V_per_m2": 0.0}, "Gd": {"Vzz_1e21_V_per_m2": 0.0}, "Cl": {"Vzz_1e21_V_per_m2": 1.21, "asymmetry": 0.0, "Vzz_axis": "along ⟨100⟩ (along its bonds to Gd and K)", "isotope": "35Cl", "quadrupole_coupling_size_MHz": 2.4, "highest_NQR_line_MHz": 1.2}}}, "ground_state": {"method": "r²SCAN+rVV10", "program": "dft", "energy_above_hull_meV_per_atom": 72, "magnetic_order": "ferromagnetic", "kind_of_order_is_decided_in_this_method": false}, "notes_on_the_results": {"notes": ["Among the atoms of Cl, Vzz lies along 3 different directions.", "By Löwdin's projections, Cl's p orbital along the axis of Vzz holds 1.82 electrons, and the two across it 1.90 each on average. These counts move charge from anions to cations, so they compare only between sites with like neighbours, and to about 0.03 electron. In our tests an imbalance of under 0.2 electron followed the gradient poorly.", "The remaining notes are on the crystal's structure and ground state.", "The magnetic order is undecided, since the lowest states are too close to rank with confidence. The spins lie 7.8 Å or more apart and hardly couple, so they would be paramagnetic at all but the lowest temperatures."]}, "run_times": {"this_property": ["r²SCAN+rVV10 single point with electric field gradients (10 atoms, 128 k-points, spin-polarised): 52 s on 4 vCPUs (Intel Xeon).", "r²SCAN+rVV10 single point (10 atoms, 128 k-points, spin-polarised): 60 s on 4 vCPUs (Intel Xeon).", "Together these used 7.5 vCPU-minutes."]}}